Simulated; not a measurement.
{"material": "amorphous SiO₂/largely crystalline HfO₂ with an oxide layer of 75% Zr and 25% Sr", "family": "dipole layers between amorphous silica and largely crystalline hafnia", "design": {"dopant": "Sr", "codopant": "Zr", "share": 75}, "added_cations_1e14_per_cm2": {"Sr": 1.81, "Zr": 5.44}, "method": "Learned potentials made this structure. NEP89 quenched the two films, and PET-MAD relaxed them, and then, with every mass set to 25 u, melted the middle of the stack at 5000 K, held it at 3200 K for 4.5 ps, cooled it to 1400 K in 9 ps and then to 100 K, and relaxed it. r²SCAN at 500 eV (PAW, Γ point, dipole correction) then relaxed it for up to 12 steps, towards 0.12 eV/Å. Atoms tagged 0 stayed where the potentials put them, and those tagged 2 moved as one body. The undoped stacks' and crystalline oxides' values were calculated beforehand in the DFT code, with the same PAW files. A threshold shift is the vacuum step of a blank, which is the same stack with a layer of HfO₂, less this stack's.", "check_against_measurements": "This method missed its check: for six elements, differences between mean shifts were 0.32 V off, where 0.25 was allowed and predicting no change gives 0.44. That supports a large change's direction, and not its size. The other quantities are unchecked. Measured with Sr alone, in other stacks: the most negative of five caps of unknown dose (Kirsch et al., Applied Physics Letters, 2008), whose shifts were 0.25 to 0.6 V in size (Sivasubramani et al., VLSI Symposium 2007). No measured shift was compared for Zr.", "limits": "There is no silicon channel, gate metal or fixed charge, and the layer was put at the interface by hand. The potentials have no explicit long-range electrostatics. PET-MAD's energies favour large dipoles more than r²SCAN's do, so it probably exaggerates differences between layers. The slab's free faces can set its gap. The melt's height is fixed by an assumed volume for each oxide, which the added thickness mostly repeats.", "note": "This is one small glass. Its step scatters from glass to glass by 0.6 to 1.2 V, depending on the layer, so only the mean of many is a prediction. A state's shares are as the DFT code divides it among the atoms, and another division would give other shares.", "zero_of_the_shifts": "The blank only adds HfO₂ to HfO₂, which should shift nothing, yet its vacuum step lies 0.26 ± 0.05 V from that of the stack with no layer, for an unknown cause. So the zero of these shifts is unsure by about that much, and those from the blank were mostly more negative than the measured ones.", "threshold_shift_of_all_cells_V": {"mean": -0.429, "standard_error": 0.064, "cells": 127, "mean_from_the_stack_with_no_layer": -0.161}, "r2SCAN": {"vacuum_step_hafnia_less_silica_eV": -1.907, "slab_gap_eV": 4.365, "highest_filled_state_shares": {"O": 0.96, "Si": 0.0, "Hf": 0.03, "Zr": 0.01, "Sr": 0.0}, "lowest_empty_state_shares": {"O": 0.4, "Si": 0.0, "Hf": 0.38, "Zr": 0.22, "Sr": 0.0}, "threshold_shift_V": 0.049, "largest_force_left_eV_per_angstrom": 0.098, "dopants": {"Sr": {"effective_coordination_number": 5.86, "oxygen_bond_angstrom": 2.557, "share_of_its_oxygens_on_Si": 0.42, "share_of_its_oxygens_on_Hf": 0.58}, "Zr": {"effective_coordination_number": 5.0, "oxygen_bond_angstrom": 2.073, "share_of_its_oxygens_on_Si": 0.35, "share_of_its_oxygens_on_Hf": 0.58}}, "Si_O_Si_bridges": 42, "oxygens_on_one_Si": 12, "O_O_bonds": 0}, "structure_from_the_learned_potentials": {"cell_angstrom": [10.5, 10.5, 29.0], "elements": "O O Si O Si O O O O O Si Si O O O O O O O Si O O Si O O O O O Si O O O O Si O Si O Si O O Si O O O Si O O O Si O Si Si Si Si Si O O O O O O O O O Si Si Si Si O Si O Si Hf O O O Hf Hf O O O O O O Hf Hf O O O O O O O O O O O O O O O Hf Hf O O Hf Hf O O Hf Hf O O O Hf O O Hf Hf Hf O Hf O O O O O Hf O O Hf Hf O Hf O O O O Hf Hf O O Hf Hf O O O O O O O Zr Zr O O Zr O O Zr O Sr Sr Zr Zr O O", "tags": "0001001101111000001110110011010100000101011001001011111111001111100000001122122121212221211112212222221121111222212211221121211222112111121211121111111111111111111111", "positions_angstrom": [[3.497, 2.172, 6.144], [4.709, 10.22, 8.471], [0.591, 2.062, 8.506], [7.49, 2.63, 9.021], [2.102, 1.363, 6.154], [1.678, 7.81, 5.046], [0.848, 2.031, 10.113], [3.037, 3.413, 10.268], [9.574, 1.588, 8.162], [8.201, 0.728, 10.561], [6.942, 4.017, 9.59], [9.376, 5.233, 11.313], [5.648, 3.996, 10.536], [1.025, 2.388, 5.489], [9.637, 4.157, 6.237], [4.038, 8.484, 5.698], [7.383, 0.137, 8.113], [5.687, 0.768, 6.304], [5.025, 8.203, 10.335], [4.14, 4.433, 10.866], [10.234, 5.976, 10.138], [10.448, 8.305, 8.779], [4.543, 1.023, 9.432], [8.084, 4.652, 10.548], [1.365, 6.654, 7.427], [8.922, 6.267, 7.858], [8.328, 7.771, 10.135], [2.36, 7.917, 9.698], [2.509, 8.99, 5.804], [8.948, 6.462, 12.332], [2.26, 10.498, 5.279], [3.146, 0.85, 10.231], [4.19, 7.248, 8.075], [8.236, 1.189, 8.981], [9.948, 6.637, 5.511], [6.011, 10.142, 7.445], [7.526, 5.428, 5.817], [3.873, 7.328, 9.634], [5.747, 3.474, 6.219], [8.824, 9.135, 12.545], [4.978, 2.168, 6.759], [8.906, 4.281, 14.606], [10.109, 4.113, 12.211], [4.911, 2.234, 8.402], [9.001, 5.64, 6.366], [4.09, 8.618, 12.672], [5.216, 6.1, 6.179], [1.629, 1.094, 7.703], [9.989, 3.406, 13.705], [0.963, 3.523, 7.866], [5.462, 8.524, 11.851], [9.46, 7.066, 9.172], [4.117, 6.293, 15.644], [2.3, 2.101, 10.88], [8.246, 7.863, 11.766], [3.84, 5.87, 10.25], [3.934, 4.473, 12.444], [2.377, 2.112, 12.502], [6.573, 4.87, 8.272], [2.074, 9.091, 7.357], [9.738, 8.409, 14.965], [5.643, 1.285, 10.557], [9.764, 1.823, 13.619], [5.348, 7.184, 15.143], [6.847, 0.816, 11.504], [6.244, 4.941, 6.665], [4.938, 7.596, 6.707], [1.471, 7.997, 8.352], [6.199, 8.6, 6.979], [1.042, 6.544, 5.828], [1.518, 5.007, 5.544], [0.704, 3.779, 6.264], [9.923, 9.279, 19.728], [4.408, 2.864, 14.886], [6.344, 6.415, 22.138], [9.844, 3.892, 21.949], [6.298, 3.605, 19.889], [8.094, 5.299, 22.431], [8.089, 9.178, 23.884], [6.009, 7.514, 18.616], [6.344, 3.89, 21.947], [0.572, 0.04, 15.915], [2.843, 6.414, 22.14], [9.891, 5.348, 18.561], [4.593, 5.3, 22.43], [1.092, 0.052, 22.416], [8.097, 6.74, 23.951], [6.327, 4.908, 18.434], [9.843, 1.171, 22.13], [0.265, 8.339, 17.975], [3.491, 7.105, 16.941], [3.192, 7.334, 19.376], [4.572, 5.023, 20.337], [4.591, 9.179, 23.888], [4.593, 6.739, 23.954], [1.101, 10.049, 13.139], [6.34, 9.143, 21.935], [4.592, 3.926, 23.9], [9.844, 6.417, 22.129], [4.591, 1.484, 23.945], [9.844, 9.146, 21.933], [6.344, 7.889, 23.521], [4.525, 6.085, 18.483], [4.622, 9.928, 20.202], [2.843, 9.14, 21.934], [7.886, 6.231, 18.608], [9.797, 3.598, 19.582], [1.069, 2.523, 19.371], [1.093, 10.422, 20.297], [1.092, 5.3, 22.429], [9.844, 7.887, 23.516], [1.094, 3.926, 23.901], [1.093, 1.483, 23.947], [4.538, 2.759, 19.095], [2.843, 7.889, 23.522], [2.842, 1.166, 22.129], [8.057, 4.957, 20.285], [4.361, 3.098, 16.973], [9.843, 2.633, 23.529], [6.343, 2.632, 23.527], [8.135, 10.318, 20.372], [0.812, 8.342, 16.063], [8.092, 3.925, 23.903], [8.357, 5.968, 16.688], [2.841, 3.89, 21.946], [8.335, 7.935, 19.535], [4.758, 0.179, 14.656], [4.591, 0.05, 22.415], [1.088, 6.738, 23.951], [6.343, 1.167, 22.133], [8.008, 1.21, 17.53], [2.705, 3.618, 19.864], [8.093, 1.484, 23.949], [2.703, 9.202, 19.859], [9.715, 0.355, 18.276], [7.925, 2.535, 19.3], [1.132, 4.98, 20.313], [1.092, 9.178, 23.887], [1.172, 0.978, 17.6], [8.093, 0.053, 22.416], [2.595, 8.823, 15.159], [0.806, 6.264, 16.554], [6.554, 9.22, 19.748], [2.843, 2.632, 23.525], [6.183, 2.238, 16.743], [0.843, 3.77, 14.594], [6.916, 1.718, 12.84], [6.7, 10.309, 18.082], [3.054, 5.573, 14.69], [2.56, 10.118, 18.034], [2.559, 2.275, 16.93], [9.859, 10.307, 13.976], [1.258, 6.5, 18.765], [9.713, 3.003, 17.443], [2.761, 4.85, 18.335], [3.004, 9.931, 13.657], [6.68, 7.49, 12.259], [0.92, 7.844, 20.216], [2.875, 3.726, 13.892], [7.888, 0.686, 15.54], [7.639, 6.693, 14.544], [4.681, 9.224, 16.661], [9.971, 4.736, 16.354], [6.188, 1.52, 14.712], [4.736, 5.033, 16.579], [6.304, 9.881, 11.988]]}, "structure_after_r2SCAN": {"cell_angstrom": [10.5, 10.5, 29.0], "elements": "O O Si O Si O O O O O Si Si O O O O O O O Si O O Si O O O O O Si O O O O Si O Si O Si O O Si O O O Si O O O Si O Si Si Si Si Si O O O O O O O O O Si Si Si Si O Si O Si Hf O O O Hf Hf O O O O O O Hf Hf O O O O O O O O O O O O O O O Hf Hf O O Hf Hf O O Hf Hf O O O Hf O O Hf Hf Hf O Hf O O O O O Hf O O Hf Hf O Hf O O O O Hf Hf O O Hf Hf O O O O O O O Zr Zr O O Zr O O Zr O Sr Sr Zr Zr O O", "tags": "0001001101111000001110110011010100000101011001001011111111001111100000001122122121212221211112212222221121111222212211221121211222112111121211121111111111111111111111", "positions_angstrom": [[3.497, 2.172, 6.144], [4.709, 10.22, 8.471], [0.591, 2.062, 8.506], [7.474, 2.61, 9.017], [2.102, 1.363, 6.154], [1.678, 7.81, 5.046], [0.828, 2.047, 10.1], [3.019, 3.474, 10.258], [9.574, 1.588, 8.162], [8.204, 0.69, 10.553], [6.942, 4.001, 9.576], [9.44, 5.11, 11.268], [5.656, 3.962, 10.525], [1.025, 2.388, 5.489], [9.637, 4.157, 6.237], [4.038, 8.484, 5.698], [7.383, 0.137, 8.113], [5.687, 0.768, 6.304], [5.11, 8.194, 10.279], [4.165, 4.422, 10.901], [10.286, 5.896, 10.106], [10.448, 8.305, 8.779], [4.554, 1.02, 9.426], [8.107, 4.605, 10.525], [1.365, 6.654, 7.427], [8.922, 6.267, 7.858], [8.374, 7.674, 10.161], [2.379, 7.892, 9.694], [2.509, 8.99, 5.804], [9.033, 6.31, 12.331], [2.26, 10.498, 5.279], [3.144, 0.898, 10.194], [4.19, 7.248, 8.075], [8.236, 1.189, 8.981], [9.948, 6.637, 5.511], [6.011, 10.142, 7.445], [7.526, 5.428, 5.817], [3.904, 7.324, 9.64], [5.747, 3.474, 6.219], [8.907, 8.997, 12.535], [4.978, 2.168, 6.759], [8.906, 3.891, 14.506], [10.136, 3.93, 12.134], [4.911, 2.234, 8.402], [9.001, 5.64, 6.366], [4.176, 8.319, 12.628], [5.216, 6.1, 6.179], [1.629, 1.094, 7.703], [10.03, 3.106, 13.574], [0.963, 3.523, 7.866], [5.55, 8.398, 11.815], [9.501, 7.022, 9.171], [4.144, 5.895, 15.644], [2.287, 2.136, 10.821], [8.326, 7.714, 11.788], [3.909, 5.905, 10.362], [4.03, 4.316, 12.487], [2.277, 2.125, 12.427], [6.573, 4.87, 8.272], [2.074, 9.091, 7.357], [9.745, 8.002, 14.903], [5.64, 1.206, 10.583], [9.833, 1.518, 13.5], [5.356, 6.816, 15.15], [6.862, 0.731, 11.505], [6.244, 4.941, 6.665], [4.938, 7.596, 6.707], [1.471, 7.997, 8.352], [6.199, 8.6, 6.979], [1.042, 6.544, 5.828], [1.518, 5.007, 5.544], [0.704, 3.779, 6.264], [9.975, 8.654, 19.644], [4.433, 2.466, 14.839], [6.404, 5.7, 22.067], [9.904, 3.176, 21.877], [6.336, 2.944, 19.805], [8.154, 4.584, 22.359], [8.15, 8.463, 23.813], [6.083, 6.886, 18.589], [6.404, 3.175, 21.875], [0.646, -0.451, 15.887], [2.903, 5.699, 22.068], [9.951, 4.754, 18.484], [4.653, 4.585, 22.359], [1.152, -0.663, 22.345], [8.157, 6.024, 23.879], [6.35, 4.261, 18.358], [9.903, 0.456, 22.059], [0.388, 7.819, 17.909], [3.527, 6.616, 17.0], [3.227, 6.646, 19.406], [4.622, 4.356, 20.271], [4.651, 8.464, 23.817], [4.654, 6.024, 23.882], [1.21, 9.795, 13.168], [6.401, 8.427, 21.863], [4.652, 3.21, 23.828], [9.904, 5.702, 22.057], [4.651, 0.768, 23.874], [9.904, 8.43, 21.861], [6.404, 7.174, 23.45], [4.589, 5.499, 18.449], [4.687, 9.268, 20.13], [2.903, 8.425, 21.863], [7.92, 5.606, 18.549], [9.856, 2.99, 19.471], [1.128, 1.881, 19.273], [1.16, 9.754, 20.231], [1.152, 4.584, 22.358], [9.904, 7.172, 23.444], [1.154, 3.211, 23.83], [1.153, 0.768, 23.876], [4.595, 2.095, 19.042], [2.903, 7.173, 23.45], [2.902, 0.451, 22.058], [8.12, 4.296, 20.203], [4.384, 2.634, 16.92], [9.903, 1.918, 23.457], [6.403, 1.917, 23.455], [8.2, 9.671, 20.305], [0.812, 7.806, 15.974], [8.152, 3.21, 23.831], [8.38, 5.449, 16.635], [2.902, 3.175, 21.874], [8.406, 7.312, 19.439], [4.787, -0.238, 14.683], [4.652, -0.665, 22.343], [1.148, 6.023, 23.879], [6.403, 0.452, 22.061], [8.094, 0.64, 17.466], [2.781, 2.966, 19.783], [8.153, 0.768, 23.878], [2.767, 8.54, 19.793], [9.769, -0.224, 18.225], [7.976, 1.901, 19.22], [1.216, 4.313, 20.208], [1.152, 8.463, 23.816], [1.28, 0.384, 17.606], [8.153, -0.662, 22.344], [2.634, 8.268, 15.153], [0.816, 5.738, 16.499], [6.629, 8.597, 19.666], [2.903, 1.917, 23.453], [6.192, 1.7, 16.704], [0.845, 3.463, 14.534], [6.927, 1.605, 12.861], [6.8, 9.696, 17.996], [3.013, 5.274, 14.708], [2.68, 9.535, 18.007], [2.656, 1.665, 16.884], [9.94, 10.024, 14.005], [1.318, 5.9, 18.661], [9.73, 2.453, 17.362], [2.912, 4.156, 18.2], [3.054, 9.473, 13.744], [6.757, 7.366, 12.245], [0.941, 7.181, 20.127], [2.934, 3.457, 13.862], [7.995, 0.272, 15.439], [7.608, 6.219, 14.494], [4.759, 8.772, 16.671], [9.995, 4.211, 16.264], [6.22, 1.109, 14.685], [4.813, 4.594, 16.476], [6.337, 9.786, 12.023]]}, "run_times": ["melt and quench of 2 cells with the learned potential PET-MAD, 64 runs (166 atoms): 2,000 to 5,212 s each on 4 vCPUs (AMD EPYC, Intel Xeon).", "r²SCAN relaxation, 128 runs (166 atoms): 101 to 847 s each on 16 vCPUs (AMD EPYC, Intel Xeon).", "HSE06 single point, 4 runs (166 atoms): 490 to 643 s each on 16 vCPUs (AMD EPYC)."]}